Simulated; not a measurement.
{"what": "The passage of one Pd atom through monolayer 1T-HfS₂ with one S vacancy in the upper face.", "series": ["Metals through monolayer 1T-HfS₂ with one S vacancy in the upper face (the metal changes)", "Pd through openings in monolayer 1T-HfS₂ (the opening changes)", "Pd through sheets with one chalcogen vacancy in the upper face (the sheet changes)"], "method": "Plane-wave PAW DFT in our DFT code, with a smooth cutoff about 390 eV, Gaussian smearing of 0.01 eV, a dipole correction and a search for lower electronic states at each minimum and top. Structures, and every value that names no other method, are from r²SCAN+rVV10 on Γ alone, at its own lattice constant. The values of HSE06+rVV10, rev-vdW-DF2, RPBE are single points at those structures, and not their own minima or saddles. HSE06's rVV10 has our DFT code's own fitted damping. RPBE has no dispersion. Each value under energies includes the change that r²SCAN+rVV10 gave on a Γ-centred 3×3 k-mesh. The periodic cell is neutral, with one guest, and the sheet free-standing, with no substrate, metal film or field. Energies are static, with no zero-point or thermal terms, and with collinear spin and no spin–orbit coupling.", "search": "The learned potential PET-MAD-S 1.6 proposed the structures: it dropped the atom on up to ten spots of each face (or of one, where they're alike) and put it at 16 random places in the sheet, all within 2.7 Å of the defect's middle, and relaxed 13 ways through, of which 1 had its minima relaxed in DFT. The minima and tops given here were then relaxed in r²SCAN+rVV10, with every atom free and the cell fixed, the tops by a climbing elastic band. The atom was also dropped into the widest channel in r²SCAN+rVV10 itself. The path is the lowest over all those hops, which may be joined through copies by symmetry. Hops that looked far lower than the highest weren't climbed. No path was tried on which the atom stays behind in place of one of the sheet's, so a lower route may exist.", "lab_check": "The barriers are unchecked, as we found no measured one for a metal's passage through a known opening. Against related measurements, mostly on supported sheets or bulk crystals, r²SCAN+rVV10 missed two of our marks. Taking a top under the free atom's energy plus 0.3 eV as passable, it gave 4 of 5 reported outcomes (3 of them inferred with DFT's help), but not the only one that was blocked, Au at bilayer silica. For K on graphene it gave a binding 46% (0.46 eV) stronger, and a height just over 7% lower, than those on graphite, against marks of 25% and 7%. It met our marks on 6 bond lengths in graphene's holes (1.2% off on average; 4 are EXAFS fits of N-doped carbon powders) and on adatoms' sites and magnetism (5 of 6 right, but not Co's site).", "known_errors": "The search can miss a lower path or minimum. A second one, with other random starts and twice the effort, moved 5 of 58 random cases' barriers by over 0.1 eV: one down by 0.4 eV (53%), and four up by 8 to 14%. Another learned potential led DFT to a barrier over 0.1 eV lower in 2 of 27 (by 4 to 5%), and to such a deeper minimum in 1 of 28 (by 7% of its binding). Cells about twice as large moved 10 barriers by 0.05 eV on average (1.5% of their mean, but 45% of the smallest), and their binding energies by up to 7%, though the cases that depend most on the k-mesh weren't among them. In 4 cases VASP, on the same structures, differed by up to 0.02 eV in the barrier (at most 8%) and up to 0.13 eV in the binding energy (29% of that one).", "definitions": "A minimum counts if the guest has pulled none of the sheet's atoms from its place and lies within 3.5 Å of the defect's axis, or else only where no other was found. A landing is the lowest such one that an atom dropped from that side relaxed into, which can lie within the sheet, or at which the proposed paths stopped at over 1.9 Å from the middle on that side, if the way from there has the same top. A barrier is the path's top over that landing, so it leaves out the energy to get away again afterwards. The binding energy is the free atom's and the empty sheet's, less that of the deepest minimum that counts, which needn't lie on the path. A height is over the sheet's middle plane, as that lies about the atom. The solid metal is fcc Pd.", "empty_sheet": {"cell": "Hf16S31", "unstrained_lattice_constant_A": 3.633, "faces_are_alike": false, "widest_straight_channel_radius_to_the_nuclei_A": 2.03, "cell_moment_muB": {"r²SCAN+rVV10": 0.0, "HSE06+rVV10": 0.0, "rev-vdW-DF2": 0.0, "RPBE": 0.0}, "highest_filled_and_lowest_empty_level_from_the_upper_vacuum_eV": {"r²SCAN+rVV10": [-5.13, -4.97], "HSE06+rVV10": [-5.17, -4.81]}, "about": "This is the lowest form that was found from starts near the plain cut. One whose atoms have hopped to other sites could be lower.", "largest_move_as_the_opening_relaxed_A": 0.41}, "free_atom_moment_muB": {"r²SCAN+rVV10": 0.0, "HSE06+rVV10": 0.0, "rev-vdW-DF2": 0.0, "RPBE": 0.0}, "energies": {"barrier_from_above_eV": {"r²SCAN+rVV10": 2.73, "HSE06+rVV10": 2.69, "rev-vdW-DF2": 2.45, "RPBE": 2.68}, "barrier_from_below_eV": {"r²SCAN+rVV10": 1.1, "HSE06+rVV10": 1.08, "rev-vdW-DF2": 1.08, "RPBE": 1.3}, "binding_energy_eV": {"r²SCAN+rVV10": 5.38, "HSE06+rVV10": 4.9, "rev-vdW-DF2": 4.79, "RPBE": 3.9}, "top_over_the_free_atom_eV": {"r²SCAN+rVV10": -2.65, "HSE06+rVV10": -2.21, "rev-vdW-DF2": -2.34, "RPBE": -1.22}, "deepest_minimum_over_the_solid_metal_eV": {"r²SCAN+rVV10": -0.94}, "top_over_the_solid_metal_eV": {"r²SCAN+rVV10": 1.79}, "deepest_minimum_over_an_adatom_on_the_perfect_sheet_eV": {"r²SCAN+rVV10": -1.7, "HSE06+rVV10": -1.64, "rev-vdW-DF2": -1.38, "RPBE": -1.39}, "top_over_an_adatom_on_the_perfect_sheet_eV": {"r²SCAN+rVV10": 1.02, "HSE06+rVV10": 1.05, "rev-vdW-DF2": 1.07, "RPBE": 1.28}}, "agreement": {"barrier_from_above": "The 4 functionals span 0.28 eV (10% of r²SCAN+rVV10's value), and agree on the sign.", "binding_energy": "The 4 functionals span 1.48 eV (28% of r²SCAN+rVV10's value), and agree on the sign.", "top_over_the_free_atom": "The 4 functionals span 1.43 eV (54% of r²SCAN+rVV10's value), and agree on the sign."}, "rates": {"about": "log₁₀ of the passages a second of an atom at the upper landing, by Arrhenius's law with an assumed, and not calculated, attempt frequency of 10¹³ per second. It leaves out getting away on the far side, and the atom's leaving by easier ways.", "at_100_C": {"r²SCAN+rVV10": -23.9, "HSE06+rVV10": -23.3, "rev-vdW-DF2": -20.1, "RPBE": -23.2, "spread_in_decades": 3.8}, "at_400_C": {"r²SCAN+rVV10": -7.4, "HSE06+rVV10": -7.1, "rev-vdW-DF2": -5.3, "RPBE": -7.1, "spread_in_decades": 2.1}}, "landing_from_above": {"height_A": 1.59, "nearest_neighbours_A": {"Hf": [2.65, 2.65, 2.65]}, "guest_hirshfeld_moment_muB": 0.0, "guest_bader_charge_e": -0.79, "largest_move_of_a_sheet_atom_A": 0.35, "cell_moment_muB": {"r²SCAN+rVV10": 0.0, "HSE06+rVV10": 0.0, "rev-vdW-DF2": 0.0, "RPBE": 0.0}, "highest_filled_and_lowest_empty_level_from_the_upper_vacuum_eV": {"r²SCAN+rVV10": [-6.43, -4.92], "HSE06+rVV10": [-6.62, -4.78]}}, "landing_from_below": {"height_A": -1.55, "nearest_neighbours_A": {"S": [2.32, 2.32, 2.32], "Hf": [2.75, 2.75, 2.75]}, "guest_hirshfeld_moment_muB": 0.0, "guest_bader_charge_e": -0.23, "largest_move_of_a_sheet_atom_A": 0.34, "cell_moment_muB": {"r²SCAN+rVV10": 0.0, "HSE06+rVV10": 0.0, "rev-vdW-DF2": 0.0, "RPBE": 0.0}, "highest_filled_and_lowest_empty_level_from_the_upper_vacuum_eV": {"r²SCAN+rVV10": [-5.19, -4.96], "HSE06+rVV10": [-5.22, -4.8]}}, "top_of_the_path": {"height_A": -0.19, "nearest_neighbours_A": {"S": [2.44, 2.44, 2.45], "Hf": [2.56, 2.56, 2.56]}, "guest_hirshfeld_moment_muB": 0.0, "guest_bader_charge_e": -0.28, "largest_move_of_a_sheet_atom_A": 0.14, "cell_moment_muB": {"r²SCAN+rVV10": 0.0, "HSE06+rVV10": 0.0, "rev-vdW-DF2": 0.0, "RPBE": 0.0}, "about_the_moments": "On the finer k-mesh r²SCAN+rVV10 gives the cell 0.44 μB, so these moments, and the splitting of any levels, come partly from the coarser one.", "highest_filled_and_lowest_empty_level_from_the_upper_vacuum_eV": {"r²SCAN+rVV10": [-5.2, -5.05], "HSE06+rVV10": [-5.24, -4.88]}, "energy_of_bending_the_sheet_alone_eV": 0.66}, "path": {"about": "From above to below, in r²SCAN+rVV10, without the finer mesh. Energies count from the landing from above, and the images' include the smearing's entropy.", "steps": [{"minimum_eV": 0.0, "height_A": 1.59, "nearest_neighbours_A": {"Hf": [2.65, 2.65, 2.65]}}, {"hop": "climbed", "top_eV": 2.59, "images_height_A": [1.59, 1.27, 0.58, -0.19, -0.72, -1.28, -1.54], "images_eV": [0.0, 0.43, 2.21, 2.59, 2.08, 1.54, 1.46], "images_cell_moment_muB": [0, 0, 0, 0, 0, 0, 0]}, {"minimum_eV": 1.46, "height_A": -1.55, "nearest_neighbours_A": {"S": [2.32, 2.32, 2.32], "Hf": [2.75, 2.75, 2.75]}}], "crosses_this_far_from_the_axis_A": 0.0}, "structures": {"about": "Cartesian positions in Å, from r²SCAN+rVV10, of the guest and of 24 of the sheet's atoms about its way.", "cell": [[14.533, 0.0, 0.0], [-7.267, 12.586, 0.0], [0.0, 0.0, 17.0]], "empty": ["Hf -2.09 1.21 -0.27", "S -1.76 -1.01 -1.39", "S -1.82 3.06 1.38", "S -3.79 2.19 -1.58", "Hf 0.00 -2.41 -0.27", "S 1.74 -3.10 1.38", "S 0.00 -4.37 -1.58", "Hf 2.09 1.21 -0.27", "S 3.56 0.04 1.38", "S 1.76 -1.01 -1.39", "Hf 0.00 4.20 0.01", "S 1.82 3.06 1.38", "S 0.00 2.03 -1.39", "S -1.83 5.25 -1.41", "Hf 3.64 -2.10 0.01", "S 3.63 -4.21 -1.41", "S 5.46 -1.04 -1.41", "S 3.79 2.19 -1.58", "S 1.83 5.25 -1.41", "S -3.56 0.04 1.38", "S -5.46 -1.04 -1.41", "Hf -3.64 -2.10 0.01", "S -1.74 -3.10 1.38", "S -3.63 -4.21 -1.41"], "landing_from_above": ["Pd 0.00 0.00 1.50", "Hf -1.80 1.04 -0.15", "S -1.85 -1.07 -1.54", "S -1.78 3.08 1.41", "S -3.68 2.13 -1.44", "Hf 0.00 -2.08 -0.15", "S 1.78 -3.08 1.40", "S 0.00 -4.25 -1.44", "Hf 1.80 1.04 -0.15", "S 3.56 0.00 1.40", "S 1.85 -1.07 -1.54", "Hf 0.00 4.20 -0.02", "S 1.78 3.08 1.41", "S 0.00 2.14 -1.54", "S -1.84 5.25 -1.42", "Hf 3.63 -2.10 -0.02", "S 3.62 -4.21 -1.42", "S 5.46 -1.03 -1.42", "S 3.68 2.13 -1.44", "S 1.84 5.25 -1.42", "S -3.56 0.00 1.41", "S -5.46 -1.03 -1.42", "Hf -3.63 -2.10 -0.02", "S -1.78 -3.08 1.41", "S -3.62 -4.21 -1.42"], "landing_from_below": ["Pd 0.00 0.00 -1.72", "Hf -2.07 1.20 -0.35", "S -2.00 -1.16 -1.58", "S -1.82 3.01 1.35", "S -3.80 2.20 -1.61", "Hf 0.00 -2.39 -0.35", "S 1.70 -3.08 1.35", "S 0.00 -4.39 -1.61", "Hf 2.07 1.20 -0.35", "S 3.52 0.07 1.35", "S 2.00 -1.16 -1.58", "Hf 0.00 4.21 0.04", "S 1.82 3.01 1.35", "S 0.00 2.31 -1.58", "S -1.83 5.29 -1.36", "Hf 3.65 -2.11 0.04", "S 3.67 -4.23 -1.36", "S 5.50 -1.06 -1.36", "S 3.80 2.20 -1.61", "S 1.83 5.29 -1.36", "S -3.52 0.07 1.35", "S -5.50 -1.06 -1.36", "Hf -3.65 -2.11 0.04", "S -1.70 -3.08 1.35", "S -3.67 -4.23 -1.36"], "top_of_the_path": ["Pd 0.00 0.00 -0.29", "Hf -2.21 1.28 -0.26", "S -1.87 -1.08 -1.45", "S -1.86 3.09 1.38", "S -3.88 2.24 -1.63", "Hf 0.00 -2.56 -0.26", "S 1.75 -3.15 1.38", "S 0.00 -4.47 -1.63", "Hf 2.21 1.28 -0.26", "S 3.60 0.06 1.38", "S 1.87 -1.08 -1.45", "Hf 0.00 4.21 0.05", "S 1.86 3.09 1.38", "S 0.00 2.16 -1.45", "S -1.81 5.27 -1.39", "Hf 3.65 -2.11 0.05", "S 3.66 -4.21 -1.39", "S 5.47 -1.06 -1.39", "S 3.88 2.24 -1.63", "S 1.81 5.27 -1.39", "S -3.60 0.06 1.38", "S -5.47 -1.06 -1.39", "Hf -3.65 -2.11 0.05", "S -1.75 -3.15 1.38", "S -3.66 -4.21 -1.39"]}, "run_times": ["relaxation with r²SCAN+rVV10 in our DFT code (3 atoms): 8 s on 8 vCPUs (AMD EPYC).", "starting structures, relaxed by the learned potential PET-MAD-S 1.6 (47 atoms): 39 s on 4 vCPUs (AMD EPYC).", "r²SCAN+rVV10 relaxations in our DFT code, with searches for lower electronic states, 20 runs (47 to 48 atoms): 44 to 237 s each on 16 vCPUs (AMD EPYC, Intel Xeon).", "a search for resting places and paths, by the learned potential PET-MAD-S 1.6 (48 atoms): 296 s on 8 vCPUs (Intel Xeon).", "r²SCAN+rVV10 climbing elastic band in our DFT code, with a search for lower electronic states at its top (48 atoms): 389 s on 16 vCPUs (AMD EPYC).", "single points in our DFT code, with searches for lower electronic states, by r²SCAN+rVV10, rev-vdW-DF2, RPBE, 5 runs (1 to 48 atoms): 144 to 726 s each on 16 vCPUs (AMD EPYC, Intel Xeon).", "HSE06+rVV10 single point in our DFT code, started from r²SCAN+rVV10's, with searches for lower electronic states, 5 runs (1 to 48 atoms): 21 to 39 s each on one H200.", "single points in our DFT code, with searches for lower electronic states, by r²SCAN+rVV10 (47 atoms): 95 s on 16 vCPUs (Intel Xeon).", "r²SCAN+rVV10 relaxation of the solid metal in our DFT code (1 atoms): 17 s on 8 vCPUs (AMD EPYC)."]}